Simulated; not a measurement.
{"formula": "Cu2HgSnTe3S", "space_group": "Cm", "property": "Seebeck coefficient against doping and temperature", "of": {"carriers": "holes"}, "method": {"name": "Boltzmann equation at a constant relaxation time, on r²SCAN's bands with spin–orbit coupling and without rVV10", "program": "The DFT code and BoltzTraP2 26.3.1", "known_error": "In our tests on six undoped semimetals at 300 K, it had the wrong sign in four, and missed the measured coefficients by 9 to 177 μV/K. In later tests with the DFT code on ScAs and WSi₂, whose bands overlap by over 1 eV, it had the right signs, and missed their small coefficients by up to 7 μV/K. Our only test on a doped crystal whose bands overlap by over 0.1 eV in r²SCAN was Cu₃SbSe₄, which is really a semiconductor, and there it missed measured coefficients by up to 340 μV/K."}, "notes": ["BoltzTraP2 interpolated the bands from 581 k-points that symmetry leaves distinct, and misses further points near the edges by about 2 meV.", "Each mass is that of one parabolic band with as many holes and the same conductivity or Seebeck coefficient. Those are of the holes alone, and count the undoped crystal's own among them.", "The values without an axis are for grains of all orientations side by side. In so low a symmetry the axes are the conductivity's principal ones, which are found anew at each doping and temperature.", "While one sign of carrier conducts, the coefficient depends on how the relaxation time changes with energy, and not on its length. The second set of values has scattering in proportion to the density of states, which in doped crystals missed measurements by more, nearly always falling short, and sometimes had the wrong sign. Among undoped semimetals it had the measured sign in CoSi, NbP, NbAs, TaAs and ScAs, but on r²SCAN's bands not in Fe₂VAl.", "Doping only moves the Fermi level in the static crystal's bands, which is crude at 10²¹ per cm³. Phonon drag and polarons are left out, and whether the crystal can be so doped or so heated isn't calculated.", "The remaining notes are on the crystal's structure and ground state.", "r²SCAN+rVV10 puts Cu's and Ag's filled d levels too high, so such a compound's gap is typically 0.6 to 1.1 eV too narrow, and can close."], "caution": "Some of these results are doubtful; see the notes after them.", "values": {"net_doping_per_cm3": [1e+18, 1e+19, 1e+20, 1e+21], "seebeck_coefficient_microvolt_per_K": {"300 K": [4, 13, 54, 45], "600 K": [-10, 1, 74, 87], "900 K": [-22, -14, 60, 117]}, "seebeck_coefficient_with_scattering_by_density_of_states_microvolt_per_K": {"300 K": [-75, -76, -27, 6], "600 K": [-72, -75, -75, 12], "900 K": [-63, -65, -77, -1]}, "seebeck_coefficient_by_axis_microvolt_per_K": {"best conducting": {"300 K": [25, 35, 64, 39], "600 K": [10, 24, 93, 76], "900 K": [-6, 4, 82, 106]}, "second": {"300 K": [-14, -9, 55, 47], "600 K": [-29, -21, 69, 89], "900 K": [-38, -31, 41, 119]}, "third": {"300 K": [-1, 7, 34, 54], "600 K": [-14, -5, 50, 100], "900 K": [-25, -18, 49, 131]}}, "conductivity_over_relaxation_time_1e18_per_ohm_m_s": {"300 K": [4.5, 4.5, 6.2, 35], "600 K": [6.1, 6.1, 7.2, 34], "900 K": [8.9, 8.8, 9.1, 33]}, "conductivity_over_relaxation_time_by_axis_1e18_per_ohm_m_s": {"best conducting": {"300 K": [5.1, 5.3, 8.6, 45], "600 K": [6.9, 7.0, 9.3, 43], "900 K": [10, 9.9, 11, 41]}, "second": {"300 K": [4.5, 4.4, 5.1, 31], "600 K": [6.0, 5.9, 6.1, 30], "900 K": [8.5, 8.4, 8.1, 29]}, "third": {"300 K": [3.8, 3.8, 4.9, 29], "600 K": [5.4, 5.4, 6.0, 29], "900 K": [8.1, 8.0, 8.1, 29]}}, "undoped_seebeck_coefficient_microvolt_per_K": {"300 K": 4, "600 K": -11, "900 K": -23}, "undoped_seebeck_coefficient_with_scattering_by_density_of_states_microvolt_per_K": {"300 K": -75, "600 K": -71, "900 K": -63}, "undoped_seebeck_coefficient_by_axis_microvolt_per_K": {"best conducting": {"300 K": 24, "600 K": 9, "900 K": -7}, "second": {"300 K": -15, "600 K": -30, "900 K": -38}, "third": {"300 K": -1, "600 K": -15, "900 K": -25}}, "undoped_conductivity_over_relaxation_time_1e18_per_ohm_m_s": {"300 K": 4.5, "600 K": 6.1, "900 K": 8.9}, "undoped_conductivity_over_relaxation_time_by_axis_1e18_per_ohm_m_s": {"best conducting": {"300 K": 5.1, "600 K": 6.9, "900 K": 10}, "second": {"300 K": 4.5, "600 K": 6.0, "900 K": 8.5}, "third": {"300 K": 3.8, "600 K": 5.4, "900 K": 8.1}}, "undoped_carriers_of_each_sign_per_cm3": {"300 K": 2.4e+19, "600 K": 3.8e+19, "900 K": 6.2e+19}, "fermi_level_below_the_valence_band_top_eV": {"300 K": [0.06, 0.07, 0.13, 0.36], "600 K": [0.03, 0.04, 0.11, 0.35], "900 K": [0.0, 0.01, 0.07, 0.32]}, "conductivity_mass_in_electron_masses": {"300 K": [0.51, 0.53, 0.64, 0.81], "600 K": [0.62, 0.63, 0.68, 0.83], "900 K": [0.71, 0.71, 0.74, 0.87]}, "seebeck_mass_in_electron_masses": {"300 K": [0.58, 0.6, 0.8, 1.5], "600 K": [0.81, 0.82, 0.93, 1.5], "900 K": [1.0, 1.1, 1.1, 1.5]}, "highest_power_factor_over_relaxation_time_1e10_W_per_m_K2_s": {"300 K": 7.2, "600 K": 26, "900 K": 45}, "doping_at_that_power_factor_per_cm3": {"300 K": 1e+21, "600 K": 1e+21, "900 K": 1e+21}, "seebeck_coefficient_at_that_power_factor_microvolt_per_K": {"300 K": 45, "600 K": 87, "900 K": 117}, "with_a_coefficient_of_at_least_100_microvolt_per_K": {"highest_power_factor_over_relaxation_time_1e10_W_per_m_K2_s": {"600 K": 20}, "doping_at_that_power_factor_per_cm3": {"600 K": 5e+20}, "seebeck_coefficient_at_that_power_factor_microvolt_per_K": {"600 K": 101}}, "overlap_of_these_bands_eV": 0.22}, "structure": {"cell": {"a": 8.547, "b": 8.579, "c": 7.306, "beta": 125.2}, "sites": [["Cu", "4b", 0, 0.2237, 0], ["Hg", "2a", 0.4779, 0, 0.4662], ["Sn", "2a", 0.0054, 0, 0.4664], ["Te", "2a", 0.6053, 0, 0.1852], ["Te", "4b", 0.1349, 0.2475, 0.765], ["S", "2a", 0.1013, 0, 0.203]], "relaxed_in": "r²SCAN+rVV10", "starting_structure": "a calculated one from the Open Quantum Materials Database"}, "ground_state": {"method": "r²SCAN+rVV10", "program": "dft", "energy_above_hull_meV_per_atom": 35, "magnetic_order": "none"}, "notes_on_the_results": {"notes": ["The undoped crystal's own electrons and holes change the coefficient by 10 μV/K or more up to 10²⁰ per cm³ at 300 K, up to 10²⁰ at 600 K and up to 10²⁰ at 900 K, and the second set's often at heavier doping and lower temperature too. Those values, of which some even have their sign reversed, hang on the overlap, and on giving electrons and holes the same relaxation time. r²SCAN can close a real gap. HSE06 gives these bands a gap of 0.25 eV.", "The bands have an overlap of 0.22 eV, against an overlap of 0.14 eV without spin–orbit coupling. A narrow gap or an overlap can change much with the method, and these results with it.", "Within 0.3 eV of their top, the valence bands have maxima at a point near k = (0.01, 0.04, −0.02) (2 valleys, with one spin) and at a point near k = (0.01, 0.04, 0) (one valley, with one spin, 0.23 eV lower). Here k is in the reciprocal axes of the conventional cell. Valleys with a barrier of under 15 meV between them count as one. Where the coupling parts the spins, a valley that is named for a point may lie beside it.", "If the real crystal has a gap, even HSE06 may leave it too narrow or closed, since the structure was relaxed without one, which can move the bonds that set it.", "The undoped values hang on the overlap, and the coefficient above all on the assumption that electrons and holes have the same relaxation time. At 300 K the two sets disagree even in its sign, so the bands alone don't settle it.", "The highest power factor is sought among the dopings of 10¹⁷ to 10²¹ per cm³ that give the coefficient the carriers' own sign, and leave the Fermi level within 0.5 eV of the overlap. At 300, 600 and 900 K it is still rising at one of those limits. At 300 and 600 K its coefficient is under 100 μV/K in size, so the carriers' own conduction of heat would leave a poor thermoelectric."]}, "run_times": {"this_property": ["r²SCAN single point (8 atoms, 45 k-points): 17 s on 4 vCPUs (Intel Xeon Platinum 8488C).", "r²SCAN single point (8 atoms, 448 k-points): 16 s on 16 vCPUs (AMD EPYC).", "r²SCAN single point with band energies (8 atoms, 200 k-points, bands at 305 k-points): 33 s on 16 vCPUs (AMD EPYC).", "r²SCAN single point with band energies, 2 runs (8 atoms, 200 k-points): 30 s (bands at 15 k-points) and 31 s (bands at 14 k-points) on 4 vCPUs (AMD EPYC).", "r²SCAN+SOC single point with band energies, 4 runs (8 atoms, 245 k-points): from 61 s (bands at 55 k-points) to 2.1 min (bands at 259 k-points) on 16 vCPUs (AMD EPYC), summing to 6.2 min.", "BoltzTraP2, band interpolation and Boltzmann transport (8 atoms, 12 bands, 581 irreducible k-points): 31 s on 4 vCPUs (AMD EPYC).", "BoltzTraP2, band interpolation and search for valleys (8 atoms, 12 bands, 581 irreducible k-points): 23 s on 4 vCPUs (AMD EPYC).", "Together these used 2.0 vCPU-hours."]}}